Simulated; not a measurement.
{"material": "Cmcm HfSi₂(001) on P2₁/c MoO₂(10-1)", "family": "joints between two conductors", "design": {"substrate": "MoO2", "film": "HfSi2", "fit": 1}, "method": "One abrupt interface between two stoichiometric slabs in vacuum, at 0 K, with the film strained to the substrate. Each crystal was relaxed beforehand in r²SCAN+rVV10 in VASP. The learned potential PET-MAD ranked its faces and endings, and with D3 chose the arrangement, and but for a ferromagnet set the film's thinning and inner displacements and each slab's far face, which DFT holds as they are. r²SCAN+rVV10 in our DFT code (PAW, 480 eV, dipole correction) relaxed up to 6 Å on each side of the interface, and the same atoms of each slab alone, for up to three pairs of endings. The values are those of the pair with the highest work of separation less what its two cuts cost in the potential.", "check_against_measurements": {"summary": "The works were compared with published values for 30 pairs. The 6 pairs of solid elements, whose values rest on estimated surface energies, were 0.27 J/m² off (root mean square), but the 24 of a metal on a carbide, nitride or boride, mostly measured as liquid drops and then raised by 28% (the median by which the solid metals' calculated surface energies exceed their liquids' measured surface tensions), were 1.3 J/m² too high on average, and their differences hardly beat predicting none (1.15 against 1.26 J/m²). The work functions of 41 faces, nearly all of elements, were 0.31 eV off, and 0.11 eV too low on average. Works between other compounds, and the distance, are unchecked. About a fifth of the library was added after this comparison: most of its magnets, ordered alloys and semimetals, every crystal of over 24 atoms, and those with Pr, Nd or a noble gas.", "properties": {"work of separation": {"bar": "missed, with an error in a change of 1.18 J/m², against a bar of 0.45 and 1.44 for predicting no change", "least_change_taken_as_resolved": "1.45 J/m²"}, "contact potential": {"bar": "missed, with an error in a change of 0.41 eV, against a bar of 0.30 and 0.82 for predicting no change", "least_change_taken_as_resolved": "0.45 eV"}}}, "warnings": ["Nothing tests whether the two crystals would react, or whether this interface could be grown. Other faces, endings or oxygen contents can give very different values."], "caution": "Some of these results are doubtful; see the notes after them.", "substrate": {"formula": "MoO2", "space_group": "P2_1/c", "lattice_lengths_A": [5.534, 4.865, 5.636], "face": "(10-1)", "cells_in_the_ending": 1, "outer_planes_before_relaxing": "O₂, Mo₂ at 1.1 Å, O₂ at 2.2 Å, O₂ at 2.5 Å", "bare_work_function_eV": 4.82}, "film": {"formula": "HfSi2", "space_group": "Cmcm", "lattice_lengths_A": [3.649, 14.542, 3.638], "face": "(001)", "cells_in_the_ending": 1, "outer_planes_before_relaxing": "HfSi₂, HfSi₂ at 1.8 Å", "bare_work_function_eV": 4.44}, "fit": "3 cells of HfSi₂(001) on 3 of MoO₂(10-1), with [1-10] along [111], in 81.3 Å² and 153 atoms; the film is strained by +4.2% and −2.0% in the plane and −0.8% along its normal", "values": {"work_of_separation_J_per_m2": 1.96, "shortest_distance_across_A": 1.68, "contact_potential_eV": -0.39}, "standard_errors": {}, "definitions": {"work_of_separation_J_per_m2": "The energy to part the interface into two relaxed slabs, with the film still strained.", "shortest_distance_across_A": "The shortest distance between an atom of the substrate and one of the film.", "contact_potential_eV": "The film's work function less the substrate's, on the bare faces that join."}, "search": ["the learned potential PET-MAD, with D3's dispersion, relaxed 32 placings, and has a work of separation of 1.99 J/m² for this one", "MoO₂ ends, before relaxing and in one cell of its face, in O₂, Mo₂ at 1.1 Å, O₂ at 2.2 Å, O₂ at 2.5 Å", "HfSi₂ ends, before relaxing and in one cell of its face, in HfSi₂, HfSi₂ at 1.8 Å"], "other_endings": [], "bonding": "shortest distance across 1.68 Å (Si–O, the film's atom first); contacts within 1.17 times their covalent radii and 0.7 Å of both atoms' shortest: Si–O 7.4 per nm² at 1.68–1.75 Å, Hf–O 4.9 per nm² at 2.01–2.30 Å, Si–Mo 3.7 per nm² at 2.55–2.82 Å, Hf–Mo 1.2 per nm² at 2.85 Å", "structure": {"cell_A": [[4.865, 5.569, 0.0], [-9.73, 5.569, 0.0], [0.0, 0.0, 38.4]], "symbols": "O O Mo Mo O O O O Mo Mo O O O O Mo Mo O O O O Mo Mo O O O O Mo Mo O O O O Mo Mo O O O O Mo Mo O O O O Mo Mo O O O O Mo Mo O O O O Mo Mo O O O O Mo Mo O O O O Mo Mo O O O O Mo Mo O O O O Mo Mo O O O O Mo Mo O O Hf Si Si Hf Si Si Hf Si Si Hf Si Si Hf Si Si Hf Si Si Hf Si Si Hf Si Si Hf Si Si Hf Si Si Hf Si Si Hf Si Si Hf Si Si Hf Si Si Hf Si Si Hf Si Si Hf Si Si Hf Si Si Hf Si Si Hf Si Si Hf Si Si", "substrate_atoms": 90, "positions_from_the_learned_potential_A": [[-2.36, 9.45, 7.07], [-1.86, 6.76, 7.37], [-7.28, 5.24, 8.39], [-2.36, 8.21, 8.54], [-3.52, 6.73, 9.26], [-3.56, 9.55, 9.43], [-5.94, 5.32, 9.69], [-1.0, 8.2, 9.81], [-4.85, 6.61, 10.8], [-4.91, 4.14, 10.92], [-3.9, 8.13, 11.78], [-8.65, 5.42, 11.94], [-1.38, 6.77, 12.12], [-6.33, 4.05, 12.27], [-2.47, 8.04, 13.18], [-2.39, 5.57, 13.34], [-3.44, 9.56, 14.22], [-3.54, 6.85, 14.36], [-1.08, 8.22, 14.55], [-5.88, 5.49, 14.74], [-4.85, 9.46, 15.65], [0.02, 7.02, 15.69], [-8.75, 5.39, 16.61], [-3.76, 8.2, 16.78], [-6.17, 4.04, 17.06], [-1.32, 6.83, 17.09], [-7.39, 5.3, 18.12], [-2.33, 8.3, 18.08], [-4.6, 6.77, 19.89], [-3.9, 9.26, 19.12], [2.5, 3.88, 7.07], [-6.73, 6.76, 7.37], [2.45, 5.24, 8.39], [-7.23, 8.21, 8.54], [-8.39, 6.73, 9.26], [1.3, 3.98, 9.43], [3.79, 5.32, 9.69], [-5.86, 8.2, 9.81], [0.01, 1.04, 10.8], [-4.91, 9.7, 10.92], [0.97, 2.56, 11.78], [1.08, 5.42, 11.94], [-6.24, 6.77, 12.12], [3.4, 4.05, 12.27], [-7.34, 8.04, 13.18], [-7.26, 5.57, 13.34], [1.43, 3.99, 14.17], [-8.42, 6.84, 14.33], [-6.0, 8.18, 14.6], [3.85, 5.45, 14.76], [0.08, 3.9, 15.58], [-4.94, 6.99, 15.78], [1.05, 5.46, 16.48], [1.18, 2.68, 16.69], [-6.2, 9.6, 17.11], [-6.29, 6.8, 17.29], [2.35, 5.32, 18.01], [2.38, 2.81, 18.31], [0.88, 1.23, 19.02], [0.92, 4.18, 18.91], [-2.36, 3.88, 7.07], [-1.86, 1.2, 7.37], [-2.42, 5.24, 8.39], [-2.36, 2.65, 8.54], [1.34, 6.73, 9.26], [-3.56, 3.98, 9.43], [-1.08, 5.32, 9.69], [-1.0, 2.63, 9.81], [0.01, 6.61, 10.8], [-0.04, 4.14, 10.92], [-3.9, 2.56, 11.78], [-3.78, 5.42, 11.94], [-1.38, 1.2, 12.12], [-1.46, 4.05, 12.27], [-2.47, 2.47, 13.18], [2.47, 5.57, 13.34], [-3.43, 4.01, 14.18], [1.32, 6.85, 14.3], [-1.11, 2.62, 14.6], [-0.97, 5.47, 14.7], [-4.81, 3.93, 15.58], [-0.02, 1.42, 15.76], [-3.83, 5.48, 16.66], [-3.67, 2.75, 16.63], [-1.22, 4.1, 17.1], [-1.35, 1.37, 17.26], [-2.42, 5.35, 17.96], [-2.41, 2.87, 18.16], [1.2, 6.94, 18.75], [-3.94, 4.27, 19.03], [0.76, 7.81, 31.06], [-1.8, 6.94, 31.33], [-1.52, 3.13, 31.04], [-0.57, 5.13, 29.41], [2.04, 6.21, 29.34], [-3.14, 4.15, 29.39], [0.79, 7.83, 27.53], [-1.86, 6.65, 27.56], [-1.49, 3.2, 27.53], [-0.57, 5.09, 25.75], [2.06, 6.24, 25.75], [-3.15, 4.16, 25.75], [0.8, 7.83, 23.98], [-1.89, 6.59, 23.98], [-1.49, 3.22, 23.91], [-0.53, 5.19, 22.15], [2.13, 6.42, 22.12], [-3.07, 4.18, 22.2], [-4.15, 2.39, 20.4], [-1.8, 6.81, 20.12], [-1.48, 3.29, 20.44], [-2.48, 9.66, 31.06], [-5.04, 8.8, 31.33], [-4.76, 4.98, 31.04], [-3.81, 6.99, 29.41], [-1.2, 8.07, 29.34], [-6.39, 6.01, 29.39], [-2.46, 9.68, 27.53], [-5.11, 8.51, 27.56], [-4.74, 5.05, 27.53], [-3.82, 6.95, 25.75], [-1.19, 8.1, 25.75], [-6.39, 6.01, 25.75], [-2.5, 9.66, 23.96], [-5.09, 8.53, 23.94], [-4.74, 5.05, 23.96], [-3.83, 6.95, 22.16], [-1.22, 7.98, 22.23], [-6.36, 5.99, 22.31], [-2.39, 9.6, 20.62], [-5.26, 8.38, 19.75], [-5.18, 5.18, 19.72], [4.0, 5.95, 31.06], [1.44, 5.09, 31.33], [-8.01, 6.84, 31.04], [2.68, 3.27, 29.41], [-4.45, 9.92, 29.34], [0.1, 2.29, 29.39], [4.03, 5.97, 27.53], [1.38, 4.79, 27.56], [-7.98, 6.91, 27.53], [2.67, 3.24, 25.75], [-4.43, 9.96, 25.75], [0.09, 2.3, 25.75], [4.04, 5.96, 23.94], [1.44, 4.86, 23.9], [-7.99, 6.88, 23.95], [2.67, 3.2, 22.14], [-4.58, 9.82, 21.99], [0.1, 2.33, 22.13], [-0.77, 0.59, 20.25], [1.6, 4.81, 20.33], [-7.71, 6.74, 20.33]], "relaxed_positions_A": [[-2.36, 9.45, 7.07], [-1.86, 6.76, 7.37], [-7.28, 5.24, 8.39], [-2.36, 8.21, 8.54], [-3.52, 6.73, 9.26], [-3.56, 9.55, 9.43], [-5.94, 5.32, 9.69], [-1.0, 8.2, 9.81], [-4.85, 6.61, 10.8], [-4.91, 4.14, 10.92], [-3.9, 8.13, 11.78], [-8.65, 5.42, 11.94], [-1.38, 6.77, 12.12], [-6.33, 4.05, 12.27], [-2.47, 8.04, 13.18], [-2.39, 5.57, 13.34], [-3.44, 9.56, 14.23], [-3.53, 6.85, 14.37], [-1.08, 8.22, 14.54], [-5.87, 5.5, 14.72], [-4.85, 9.48, 15.64], [0.01, 7.03, 15.7], [-8.76, 5.41, 16.62], [-3.77, 8.21, 16.79], [-6.21, 4.02, 17.04], [-1.37, 6.86, 17.08], [-7.37, 5.31, 18.11], [-2.36, 8.33, 18.09], [-4.55, 6.75, 19.85], [-3.93, 9.29, 19.16], [2.5, 3.88, 7.07], [-6.73, 6.76, 7.37], [2.45, 5.24, 8.39], [-7.23, 8.21, 8.54], [-8.39, 6.73, 9.26], [1.3, 3.98, 9.43], [3.79, 5.32, 9.69], [-5.86, 8.2, 9.81], [0.01, 1.04, 10.8], [-4.91, 9.7, 10.92], [0.97, 2.56, 11.78], [1.08, 5.42, 11.94], [-6.24, 6.77, 12.12], [3.4, 4.05, 12.27], [-7.34, 8.04, 13.18], [-7.26, 5.57, 13.34], [1.44, 3.99, 14.18], [-8.4, 6.85, 14.34], [-5.98, 8.21, 14.59], [3.87, 5.47, 14.76], [0.09, 3.92, 15.59], [-4.96, 7.02, 15.78], [1.04, 5.5, 16.51], [1.19, 2.72, 16.71], [-6.19, 9.61, 17.17], [-6.3, 6.84, 17.23], [2.35, 5.33, 18.01], [2.38, 2.81, 18.36], [0.91, 1.24, 19.03], [0.89, 4.17, 18.92], [-2.36, 3.88, 7.07], [-1.86, 1.2, 7.37], [-2.42, 5.24, 8.39], [-2.36, 2.65, 8.54], [1.34, 6.73, 9.26], [-3.56, 3.98, 9.43], [-1.08, 5.32, 9.69], [-1.0, 2.63, 9.81], [0.01, 6.61, 10.8], [-0.04, 4.14, 10.92], [-3.9, 2.56, 11.78], [-3.78, 5.42, 11.94], [-1.38, 1.2, 12.12], [-1.46, 4.05, 12.27], [-2.47, 2.47, 13.18], [2.47, 5.57, 13.34], [-3.43, 4.0, 14.18], [1.34, 6.86, 14.32], [-1.08, 2.63, 14.58], [-0.96, 5.48, 14.7], [-4.83, 3.93, 15.58], [-0.02, 1.45, 15.77], [-3.86, 5.46, 16.67], [-3.69, 2.76, 16.64], [-1.26, 4.11, 17.04], [-1.37, 1.38, 17.19], [-2.44, 5.36, 17.92], [-2.39, 2.86, 18.13], [1.2, 6.98, 18.74], [-3.91, 4.28, 19.06], [0.79, 7.81, 31.13], [-1.78, 6.95, 31.4], [-1.49, 3.13, 31.11], [-0.54, 5.13, 29.49], [2.07, 6.22, 29.42], [-3.12, 4.16, 29.46], [0.81, 7.83, 27.6], [-1.84, 6.66, 27.63], [-1.47, 3.2, 27.6], [-0.55, 5.1, 25.82], [2.08, 6.25, 25.82], [-3.13, 4.16, 25.82], [0.81, 7.83, 24.04], [-1.85, 6.64, 24.02], [-1.47, 3.23, 23.96], [-0.52, 5.2, 22.18], [2.12, 6.39, 22.13], [-3.04, 4.17, 22.23], [-4.13, 2.43, 20.41], [-1.77, 6.87, 20.19], [-1.42, 3.32, 20.45], [-2.46, 9.67, 31.13], [-5.02, 8.8, 31.4], [-4.74, 4.99, 31.11], [-3.79, 6.99, 29.49], [-1.18, 8.07, 29.42], [-6.36, 6.01, 29.46], [-2.43, 9.69, 27.6], [-5.08, 8.51, 27.63], [-4.71, 5.06, 27.6], [-3.79, 6.95, 25.82], [-1.16, 8.11, 25.82], [-6.37, 6.02, 25.82], [-2.46, 9.66, 24.02], [-5.08, 8.52, 23.99], [-4.71, 5.06, 24.0], [-3.81, 6.95, 22.17], [-1.16, 8.03, 22.27], [-6.34, 5.98, 22.33], [-2.4, 9.61, 20.66], [-5.25, 8.33, 19.74], [-5.22, 5.2, 19.61], [4.03, 5.96, 31.13], [1.47, 5.09, 31.4], [-7.98, 6.84, 31.11], [2.7, 3.28, 29.49], [-4.42, 9.93, 29.42], [0.13, 2.3, 29.46], [4.06, 5.98, 27.6], [1.41, 4.8, 27.63], [-7.95, 6.91, 27.6], [2.7, 3.24, 25.82], [-4.4, 9.96, 25.82], [0.12, 2.31, 25.82], [4.04, 5.96, 24.0], [1.44, 4.86, 23.95], [-7.97, 6.9, 23.98], [2.71, 3.2, 22.14], [-4.54, 9.87, 22.08], [0.12, 2.31, 22.16], [-0.77, 0.62, 20.27], [1.53, 4.78, 20.35], [-7.71, 6.73, 20.39]], "largest_force_eV_per_A": 0.042}, "notes_on_the_results": {"known_limit": "The crystals have begun to react or mix, which the values include, where atoms have lost at least half of their shortest bonds to their own crystal and are bonded to the other: 1 O of MoO₂ (from Mo to Si).", "warnings": ["The interface has rearranged, moving an atom of O in MoO₂ by 1.4 Å. The work includes that, and another search could end elsewhere."]}, "run_times": ["structure search with the learned potential PET-MAD and D3 (153 atoms): 333 s on 16 vCPUs (AMD EPYC).", "r²SCAN+rVV10 relaxation of a slab in our DFT code, 3 runs (63 to 153 atoms): 155 to 286 s each on 16 vCPUs (AMD EPYC, Intel Xeon).", "r²SCAN+rVV10 single point of a slab in our DFT code (153 atoms): 225 s on 60 vCPUs (AMD EPYC).", "r²SCAN+rVV10 single point of a slab in our DFT code, 2 runs (63 to 90 atoms): 115 to 119 s each on 16 vCPUs (Intel Xeon)."]}